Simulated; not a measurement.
{"material": "amorphous SiO₂/largely crystalline HfO₂ with an oxide layer of Lu, at 3.6×10¹⁴ cations/cm²", "family": "thinner and thicker dipole layers between amorphous silica and largely crystalline hafnia", "design": {"dopant": "Lu", "codopant": null, "share": 50, "cations": 4}, "added_cations_1e14_per_cm2": {"Lu": 3.63}, "method": "Learned potentials made this structure. NEP89 quenched the two films, and PET-MAD relaxed them, and then, with every mass set to 25 u, melted the middle of the stack at 5000 K, held it at 3200 K for 4.5 ps, cooled it to 1400 K in 9 ps and then to 100 K, and relaxed it. r²SCAN at 500 eV (PAW, Γ point, dipole correction) then relaxed it for up to 12 steps, towards 0.12 eV/Å. Atoms tagged 0 stayed where the potentials put them, and those tagged 2 moved as one body. The undoped stacks' and crystalline oxides' values were calculated beforehand in the DFT code, with the same PAW files. A threshold shift is the vacuum step of a blank, which is the same stack with a layer of HfO₂, less this stack's. The blank's layer has as many cations as this one. What HSE06 adds to the blank is taken from a blank with eight. No cell was tested for whether bonds still join the silica to the hafnia.", "check_against_measurements": "At this dose the method failed its check. With La, Al and Y, mean shifts from the blank were 0.165 V off, where predicting no shift gives 0.166, though the three came out in the measured order. From the stack with no layer, which wasn't the check's zero, they were 0.05 V off. The measured values were interpolated or scaled from other doses, and the other elements and quantities are unchecked at this one. No measured shift was compared for Lu.", "limits": "There is no silicon channel, gate metal or fixed charge, and the layer was put at the interface by hand. The potentials have no explicit long-range electrostatics. PET-MAD's energies favour large dipoles more than r²SCAN's do, so it probably exaggerates differences between layers. The slab's free faces can set its gap. The melt's height is fixed by an assumed volume for each oxide, which the added thickness mostly repeats.", "note": "This is one small glass. Its step scatters from glass to glass by 0.6 to 1.2 V, depending on the layer, so only the mean of many is a prediction. A state's shares are as the DFT code divides it among the atoms, and another division would give other shares.", "zero_of_the_shifts": "The blank only adds HfO₂ to HfO₂, which should shift nothing, yet its vacuum step lies 0.21 ± 0.05 V from that of the stack with no layer, for an unknown cause. So the zero of these shifts is unsure by about that much, and those from the blank were mostly more negative than the measured ones. This layer's mean shift is negative from the blank and positive from the stack with no layer, so the calculation doesn't show which way it moves a threshold.", "threshold_shift_of_all_cells_V": {"mean": -0.047, "standard_error": 0.087, "cells": 128, "mean_from_the_stack_with_no_layer": 0.166}, "r2SCAN": {"vacuum_step_hafnia_less_silica_eV": -1.903, "slab_gap_eV": 3.764, "highest_filled_state_shares": {"Si": 0.02, "O": 0.92, "Hf": 0.01, "Lu": 0.05}, "lowest_empty_state_shares": {"Si": 0.0, "O": 0.39, "Hf": 0.6, "Lu": 0.0}, "threshold_shift_V": -0.032, "largest_force_left_eV_per_angstrom": 0.077, "dopants": {"Lu": {"effective_coordination_number": 4.63, "oxygen_bond_angstrom": 2.158, "share_of_its_oxygens_on_Si": 0.67, "share_of_its_oxygens_on_Hf": 0.44}}, "Si_O_Si_bridges": 40, "oxygens_on_one_Si": 16, "O_O_bonds": 0}, "structure_from_the_learned_potentials": {"cell_angstrom": [10.5, 10.5, 28.0], "elements": "Si O O O O Si Si O O O Si O Si O O Si Si O Si Si O O O O O O O Si O O Si O O O O O O O Si O Si Si O O Si O Si O O O O Si O O O O Si O O O Si O O Si O O Si O O Si Si Si O Hf Hf O O O O O O O O Hf O Hf O O O O O Hf O Hf O Hf O O O O O Hf Hf O O Hf Hf O O O O O Hf Hf O O O O Hf Hf O O O O Hf Hf O O O O Hf Hf O O Hf Hf O Hf Hf O O O Hf O O Lu O O O Lu Lu O O Lu", "tags": "0000010110110111001010101011001011000011011001010110110111100001101001002212221211111122212121211221211122121112221111221221121112222221122122111111111111", "positions_angstrom": [[2.89, 8.423, 5.865], [7.888, 6.806, 6.214], [8.286, 2.009, 7.192], [9.665, 8.575, 5.717], [4.387, 8.602, 5.29], [5.887, 0.71, 14.67], [6.776, 9.222, 8.747], [4.118, 3.705, 9.784], [9.334, 7.535, 10.435], [8.072, 8.752, 7.883], [10.425, 0.226, 12.731], [0.704, 7.073, 12.106], [1.938, 3.24, 6.932], [6.211, 1.083, 12.993], [0.448, 4.773, 15.437], [8.247, 6.548, 9.695], [1.843, 8.073, 8.406], [3.144, 2.26, 6.453], [9.677, 7.734, 12.035], [1.388, 6.0, 6.407], [5.739, 2.13, 10.757], [4.971, 0.527, 5.7], [1.364, 10.484, 13.37], [1.742, 9.541, 5.508], [8.115, 5.304, 10.79], [8.966, 5.626, 8.402], [6.89, 7.524, 9.49], [1.948, 4.048, 15.322], [0.643, 9.047, 7.865], [0.4, 2.81, 6.628], [0.174, 1.976, 10.177], [2.182, 4.626, 6.17], [5.437, 3.599, 13.179], [6.788, 1.908, 15.366], [7.006, 9.18, 5.455], [5.868, 2.868, 6.144], [1.496, 6.551, 7.939], [10.315, 5.756, 6.11], [3.834, 8.654, 12.542], [6.856, 10.308, 9.84], [8.16, 8.385, 6.289], [8.91, 4.038, 11.457], [9.929, 4.141, 12.705], [10.125, 0.452, 6.238], [8.85, 5.644, 6.778], [1.663, 2.57, 10.681], [0.329, 9.528, 6.328], [2.053, 7.913, 9.987], [4.987, 1.571, 8.204], [9.639, 3.227, 10.249], [3.314, 7.089, 12.104], [9.874, 1.693, 7.209], [10.412, 0.801, 11.211], [7.762, 3.065, 12.098], [2.157, 7.042, 5.43], [3.544, 9.826, 11.516], [6.256, 2.609, 12.282], [2.133, 5.247, 10.632], [9.658, 9.294, 12.518], [5.635, 9.435, 7.62], [4.702, 1.822, 6.611], [6.578, 3.609, 8.506], [3.113, 8.473, 7.482], [1.973, 6.776, 11.157], [9.622, 1.3, 13.672], [1.97, 3.516, 8.517], [2.492, 3.794, 9.992], [10.328, 1.296, 8.694], [8.047, 4.34, 6.314], [5.366, 2.791, 9.276], [7.188, 3.207, 7.036], [5.518, 9.542, 6.007], [3.491, 2.141, 20.882], [10.49, 0.67, 22.275], [2.147, 8.056, 17.168], [6.986, 2.14, 20.887], [5.235, 4.628, 22.652], [5.241, 7.069, 22.703], [4.924, 5.898, 18.146], [5.242, 9.877, 22.648], [6.501, 9.772, 15.001], [8.085, 7.65, 15.94], [9.063, 8.283, 19.043], [4.53, 10.294, 18.631], [5.845, 0.984, 17.957], [0.164, 6.479, 18.932], [10.487, 4.668, 20.695], [10.485, 7.392, 20.89], [10.495, 9.919, 20.691], [9.447, 2.429, 16.496], [1.743, 9.874, 22.646], [3.695, 6.498, 14.301], [3.488, 4.669, 20.697], [3.369, 4.611, 18.483], [10.488, 2.143, 20.889], [6.498, 4.924, 18.623], [1.367, 8.571, 19.032], [3.488, 7.389, 20.892], [8.736, 4.628, 22.651], [5.624, 6.232, 14.608], [6.992, 7.387, 20.884], [10.434, 2.895, 18.236], [9.229, 5.908, 16.26], [7.833, 6.324, 17.949], [1.742, 1.816, 22.699], [3.491, 0.67, 22.274], [7.562, 1.816, 17.304], [8.734, 7.072, 22.71], [8.611, 7.074, 13.029], [5.662, 8.711, 18.772], [8.595, 2.745, 19.004], [3.494, 9.914, 20.692], [6.989, 5.922, 22.279], [8.737, 3.258, 21.177], [5.051, 3.505, 19.125], [0.133, 7.236, 17.06], [3.359, 8.573, 14.089], [2.849, 3.944, 16.663], [6.987, 0.672, 22.278], [8.738, 8.508, 21.175], [0.681, 1.081, 18.386], [1.736, 4.624, 22.651], [8.742, 9.881, 22.643], [8.353, 4.586, 14.989], [9.867, 3.103, 14.452], [1.738, 8.505, 21.175], [1.401, 2.533, 14.928], [0.987, 9.606, 16.488], [3.458, 9.64, 17.194], [5.236, 1.821, 22.705], [5.237, 3.26, 21.177], [5.241, 8.506, 21.176], [1.732, 7.066, 22.705], [6.989, 9.918, 20.694], [10.484, 5.92, 22.28], [7.499, 8.402, 17.739], [1.719, 3.474, 19.103], [1.739, 3.258, 21.175], [3.485, 5.92, 22.282], [2.794, 4.752, 14.14], [8.736, 1.82, 22.704], [6.989, 4.665, 20.696], [10.402, 9.87, 18.192], [8.428, 10.284, 17.561], [4.317, 0.92, 14.856], [5.526, 10.398, 11.361], [6.806, 3.742, 17.101], [9.944, 4.915, 17.931], [5.496, 8.58, 12.538], [6.995, 7.904, 14.057], [2.3, 0.402, 15.104], [2.068, 6.226, 18.617], [3.024, 6.739, 16.066], [6.292, 4.16, 15.026]]}, "structure_after_r2SCAN": {"cell_angstrom": [10.5, 10.5, 28.0], "elements": "Si O O O O Si Si O O O Si O Si O O Si Si O Si Si O O O O O O O Si O O Si O O O O O O O Si O Si Si O O Si O Si O O O O Si O O O O Si O O O Si O O Si O O Si O O Si Si Si O Hf Hf O O O O O O O O Hf O Hf O O O O O Hf O Hf O Hf O O O O O Hf Hf O O Hf Hf O O O O O Hf Hf O O O O Hf Hf O O O O Hf Hf O O O O Hf Hf O O Hf Hf O Hf Hf O O O Hf O O Lu O O O Lu Lu O O Lu", "tags": "0000010110110111001010101011001011000011011001010110110111100001101001002212221211111122212121211221211122121112221111221221121112222221122122111111111111", "positions_angstrom": [[2.89, 8.423, 5.865], [7.888, 6.806, 6.214], [8.286, 2.009, 7.192], [9.665, 8.575, 5.717], [4.387, 8.602, 5.29], [5.841, 0.776, 14.582], [6.776, 9.222, 8.747], [4.111, 3.75, 9.749], [9.295, 7.545, 10.406], [8.072, 8.752, 7.883], [10.327, 0.282, 12.698], [0.644, 7.078, 12.094], [1.938, 3.24, 6.932], [6.194, 1.09, 12.914], [0.402, 4.85, 15.345], [8.216, 6.551, 9.667], [1.843, 8.073, 8.406], [3.144, 2.26, 6.453], [9.63, 7.764, 12.0], [1.388, 6.0, 6.407], [5.694, 2.138, 10.704], [4.971, 0.527, 5.7], [1.283, 10.559, 13.296], [1.742, 9.541, 5.508], [8.063, 5.308, 10.756], [8.966, 5.626, 8.402], [6.86, 7.522, 9.461], [1.893, 4.118, 15.222], [0.643, 9.047, 7.865], [0.4, 2.81, 6.628], [0.185, 2.023, 10.146], [2.182, 4.626, 6.17], [5.549, 3.667, 13.027], [6.724, 1.994, 15.264], [7.006, 9.18, 5.455], [5.868, 2.868, 6.144], [1.496, 6.551, 7.939], [10.315, 5.756, 6.11], [3.69, 8.746, 12.523], [6.834, 10.282, 9.869], [8.16, 8.385, 6.289], [8.917, 4.048, 11.353], [9.872, 4.168, 12.646], [10.125, 0.452, 6.238], [8.85, 5.644, 6.778], [1.696, 2.548, 10.671], [0.329, 9.528, 6.328], [2.023, 7.909, 9.986], [4.987, 1.571, 8.204], [9.748, 3.355, 10.139], [3.233, 7.15, 12.118], [9.874, 1.693, 7.209], [10.285, 0.92, 11.21], [7.829, 2.94, 11.871], [2.157, 7.042, 5.43], [3.378, 9.873, 11.459], [6.32, 2.596, 12.184], [2.114, 5.251, 10.644], [9.609, 9.329, 12.456], [5.635, 9.435, 7.62], [4.702, 1.822, 6.611], [6.578, 3.609, 8.506], [3.113, 8.473, 7.482], [1.921, 6.78, 11.155], [9.517, 1.319, 13.675], [1.97, 3.516, 8.517], [2.486, 3.806, 9.989], [10.328, 1.296, 8.694], [8.047, 4.34, 6.314], [5.343, 2.822, 9.245], [7.188, 3.207, 7.036], [5.518, 9.542, 6.007], [3.351, 2.325, 20.753], [10.35, 0.854, 22.146], [2.011, 8.17, 17.079], [6.846, 2.324, 20.757], [5.096, 4.812, 22.522], [5.101, 7.253, 22.573], [4.811, 6.078, 18.044], [5.102, 10.061, 22.519], [6.426, 9.84, 14.994], [8.004, 7.757, 15.808], [8.935, 8.443, 18.897], [4.401, 10.452, 18.496], [5.71, 1.138, 17.822], [-0.003, 6.63, 18.813], [10.347, 4.852, 20.565], [10.345, 7.576, 20.76], [10.356, 10.103, 20.561], [9.346, 2.54, 16.412], [1.603, 10.058, 22.516], [3.605, 6.597, 14.28], [3.348, 4.853, 20.567], [3.245, 4.798, 18.356], [10.348, 2.327, 20.759], [6.379, 5.085, 18.489], [1.218, 8.735, 18.907], [3.349, 7.573, 20.763], [8.596, 4.812, 22.521], [5.539, 6.337, 14.551], [6.853, 7.572, 20.754], [10.318, 3.044, 18.132], [9.159, 6.027, 16.107], [7.727, 6.478, 17.836], [1.603, 2.0, 22.569], [3.351, 0.854, 22.144], [7.456, 1.943, 17.207], [8.595, 7.256, 22.58], [8.557, 7.116, 12.999], [5.547, 8.881, 18.621], [8.474, 2.903, 18.894], [3.355, 10.098, 20.562], [6.849, 6.106, 22.15], [8.597, 3.442, 21.048], [4.91, 3.683, 19.001], [0.034, 7.353, 16.92], [3.205, 8.685, 14.07], [2.795, 4.02, 16.563], [6.848, 0.856, 22.148], [8.598, 8.692, 21.045], [0.573, 1.235, 18.276], [1.596, 4.808, 22.521], [8.603, 10.065, 22.513], [8.291, 4.65, 14.899], [9.809, 3.146, 14.391], [1.598, 8.689, 21.045], [1.344, 2.606, 14.835], [0.85, 9.722, 16.374], [3.313, 9.79, 17.075], [5.096, 2.005, 22.575], [5.098, 3.444, 21.048], [5.102, 8.69, 21.046], [1.592, 7.25, 22.575], [6.849, 10.102, 20.564], [10.344, 6.104, 22.151], [7.378, 8.55, 17.566], [1.594, 3.653, 18.981], [1.599, 3.442, 21.045], [3.346, 6.104, 22.152], [2.769, 4.83, 14.057], [8.597, 2.005, 22.575], [6.85, 4.85, 20.566], [10.276, 10.038, 18.051], [8.302, 10.438, 17.435], [4.272, 0.998, 14.722], [5.359, 10.473, 11.258], [6.682, 3.869, 16.992], [9.811, 5.054, 17.8], [5.352, 8.695, 12.525], [6.905, 7.991, 13.955], [2.26, 0.445, 15.019], [1.915, 6.395, 18.531], [2.901, 6.799, 16.03], [6.231, 4.27, 14.912]]}, "run_times": ["melt and quench of 2 cells with the learned potential PET-MAD, 64 runs (154 atoms): 1,735 to 4,875 s each on 4 vCPUs (AMD EPYC, Intel Xeon).", "r²SCAN relaxation, 128 runs (154 atoms): 93 to 988 s each on 16 vCPUs (AMD EPYC, Intel Xeon).", "HSE06 single point, 4 runs (154 atoms): 385 to 633 s each on 16 vCPUs (AMD EPYC, Intel Xeon)."]}